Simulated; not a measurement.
{"formula": "BaAsSe3", "space_group": "Pna2_1", "property": "orbital make-up of the electronic states", "method": {"name": "r²SCAN+rVV10, with Löwdin's projections of the states", "program": "our DFT code", "known_error": "In our tests on 61 crystals, our DFT code and VASP agreed within 0.05 eV on a centre and 1 point on a share nine times in ten, but another choice of orbitals often changes a share by 10 to 60% of itself, and typically moves a centre by 0.1 eV, or by 0.3 for an early metal's d and 0.7 for a metal's p."}, "notes": ["Our DFT code projects the states on free atoms' orbitals, made orthogonal by Löwdin's method, and our own script averages over energy, so counts and shares are approximate.", "A shell's centre is the mean energy of the middle 80% of its filled states, over all its element's atoms, and its marks are the means around their 10% and 90% points. Its count includes its share of the bonds, so a formally empty shell has one too.", "Energies are from the Fermi level, and states are counted down to −17 eV. A shell may have gaps between its marks, so its centre is a mean and needn't be a level. Weight in a distant band can pull a mark far out, and the centre too.", "Densities of states are of both spins, and are converged to about 5%, except beside narrow peaks and in dips. Those at the Fermi level are averaged over about 0.1 eV, so beside a steep edge they take in its tail.", "The rest of the states lies in shells that aren't named, such as most elements' outer s, or in no orbital, as between the atoms. Most metals' empty p shells aren't projected on, so their neighbours' counts and shares take in part of that weight.", "The empty d shell of Ba is projected on for the shares, and not for the counts.", "The d shell of Ba is wide enough to take in part of the neighbours' states, so its weight at the Fermi level can be too high.", "These states are calculated without spin–orbit coupling, which would split Ba 5p and Se 4p."], "structure": {"cell": {"a": 8.829, "b": 6.957, "c": 9.608}, "sites": [["Ba", "4a", 0.0899, 0.0527, 0], ["As", "4a", 0.0956, 0.5443, 0.2261], ["Se", "4a", 0.0224, 0.4355, 0.4971], ["Se", "4a", 0.1982, 0.8396, 0.2887], ["Se", "4a", 0.2059, 0.8255, 0.7147]], "relaxed_in": "r²SCAN+rVV10", "starting_structure": "a calculated one from the Alexandria database"}, "values": {"filled_shells": {"Ba 5p": {"electrons_per_atom": 6.0, "centre_eV": -12.42, "lower_mark_eV": -13.1, "upper_mark_eV": -11.9}, "As 4s": {"electrons_per_atom": 1.7, "centre_eV": -11.4, "lower_mark_eV": -14.7, "upper_mark_eV": -5.4}, "As 4p": {"electrons_per_atom": 2.9, "centre_eV": null, "lower_mark_eV": null, "upper_mark_eV": -1.8}, "Se 4p": {"electrons_per_atom": 4.7, "centre_eV": -1.98, "lower_mark_eV": -5.2, "upper_mark_eV": -0.6}}, "states_at_the_fermi_level_per_eV_per_atom": 0.23, "mean_states_per_eV_per_atom_in_ranges_from_the_fermi_level": {"−1.5 to 0 eV": 0.9, "−0.3 to 0 eV": 0.52, "0 to 0.3 eV": 0.17, "0 to 1.5 eV": 0.13}, "shares_at_the_fermi_level_percent": {"Se 4p": 74, "As 4p": 11, "As 4s": 8, "Ba 5d": 3, "the rest": 4}, "states_at_the_fermi_level_per_eV_per_atom_of_its_element": {"Ba 5d": 0.039, "As 4s": 0.086, "As 4p": 0.13, "Se 4p": 0.28}}, "ground_state": {"method": "r²SCAN+rVV10", "program": "our DFT code", "energy_above_hull_meV_per_atom": 95, "magnetic_order": "none"}, "notes_on_the_results": {"notes": ["Part of As 4p lies far down, among the s bands, which pull its lower mark down to −12.5 eV, and can pull its centre too, which comes out at −4.84 eV, so neither is given as a value.", "Within 1.5 eV of the Fermi level the density of states, per eV and atom and averaged over about 0.1 eV, is highest (1.29) at −0.65 eV. It stays above half of that from −2.08 to −0.53 eV, which reaches beyond those 1.5 eV. Unaveraged, it is under 0.002, as in a gap or a very light band, from about +1.27 to +1.62 eV.", "The remaining notes are on the crystal's structure and ground state.", "Another structure of this formula, one built by analogy with a form of BaPSe₃, in space group P2_1/c, lies 85 meV per atom below the crystal."]}, "run_times": {"this_property": ["Our DFT code, r²SCAN+rVV10 single point with density of states, 2 runs (20 atoms, 80 k-points, 560-point k-mesh for the density of states): 4.8 to 13 min each on 16 vCPUs (Intel Xeon).", "Of these, the runs added for the analysis of the shells (methods run: r²SCAN+rVV10) used 3.5 vCPU-hours.", "Of these, the runs added for the analysis of the Fermi level (methods run: r²SCAN+rVV10) used 77 vCPU-minutes.", "A calculation may also rest on runs that weren't added for it."]}}